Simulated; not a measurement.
{"formula": "Hf4Pd7Ga6", "space_group": "Im-3m", "property": "orbital make-up of the electronic states", "method": {"name": "r²SCAN, with Löwdin's projections of the states", "program": "our DFT code", "known_error": "In our tests on 61 crystals, our DFT code and VASP agreed within 0.05 eV on a centre and 1 point on a share nine times in ten, but another choice of orbitals often changes a share by 10 to 60% of itself, and typically moves a centre by 0.1 eV, or by 0.3 for an early metal's d and 0.7 for a metal's p."}, "notes": ["Our DFT code projects the states on free atoms' orbitals, made orthogonal by Löwdin's method, and our own script averages over energy, so counts and shares are approximate.", "A shell's centre is the mean energy of the middle 80% of its filled states, over all its element's atoms, and its marks are the means around their 10% and 90% points. Its count includes its share of the bonds, so a formally empty shell has one too.", "Energies are from the Fermi level, and states are counted down to −12 eV, or −17 for Hf 5d, Ga 4s and Ga 4p. A shell may have gaps between its marks, so its centre is a mean and needn't be a level. Weight in a distant band can pull a mark far out, and the centre too.", "Densities of states are of both spins, and are converged to about 5%, except beside narrow peaks and in dips. Those at the Fermi level are averaged over about 0.1 eV, so beside a steep edge they take in its tail.", "The rest of the states lies in shells that aren't named, such as most elements' outer s, or in no orbital, as between the atoms. Most metals' empty p shells aren't projected on, so their neighbours' counts and shares take in part of that weight.", "These states are calculated without spin–orbit coupling, which would split Hf 5d."], "values": {"filled_shells": {"Hf 5d": {"electrons_per_atom": 2.9, "centre_eV": -2.74, "lower_mark_eV": -6.5, "upper_mark_eV": -0.4}, "Pd 4d": {"electrons_per_atom": 9.1, "centre_eV": -4.02, "lower_mark_eV": -5.6, "upper_mark_eV": -2.4}, "Ga 4s": {"electrons_per_atom": 1.1, "centre_eV": -7.07, "lower_mark_eV": -9.2, "upper_mark_eV": -2.0}, "Ga 4p": {"electrons_per_atom": 2.3, "centre_eV": -3.41, "lower_mark_eV": -6.8, "upper_mark_eV": -0.8}}, "states_at_the_fermi_level_per_eV_per_atom": 0.48, "mean_states_per_eV_per_atom_in_ranges_from_the_fermi_level": {"−1.5 to 0 eV": 0.44, "−0.3 to 0 eV": 0.36, "0 to 0.3 eV": 0.61, "0 to 1.5 eV": 0.52}, "shares_at_the_fermi_level_percent": {"Hf 5d": 49, "Pd 4d": 29, "Ga 4p": 16, "Ga 4s": 4, "the rest": 2}, "states_at_the_fermi_level_per_eV_per_atom_of_its_element": {"Hf 5d": 1.0, "Pd 4d": 0.33, "Ga 4s": 0.061, "Ga 4p": 0.22}}, "structure": {"cell": {"a": 8.225}, "sites": [["Hf", "8c", 0.25, 0.25, 0.25], ["Pd", "2a", 0, 0, 0], ["Pd", "12d", 0.25, 0, 0.5], ["Ga", "12e", 0.3114, 0, 0]], "relaxed_in": "r²SCAN", "starting_structure": "a calculated one from the Alexandria database"}, "ground_state": {"method": "r²SCAN", "program": "our DFT code", "energy_above_hull_meV_per_atom": 55, "magnetic_order": "none"}, "notes_on_the_results": {"notes": ["Within 1.5 eV of the Fermi level the density of states, per eV and atom and averaged over about 0.1 eV, is highest (0.89) at +0.40 eV. It stays above half of that from −0.03 to +0.83 eV. Within 1.5 eV of the Fermi level it is lowest (0.26) at +1.30 eV."]}, "run_times": {"this_property": ["Our DFT code, r²SCAN single point with density of states (17 atoms, 6×6×6 k-mesh, 12×12×12 k-mesh for the density of states): 88 s on 16 vCPUs (Intel Xeon)."]}}